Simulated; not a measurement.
{"step": "MoO2(NH)Br* → MoO2NBr* + H*", "face": "β-Mo₂N(001)", "about": "Part of a network of reactions for the thermal atomic layer deposition of Mo2N on itself. The slab was cut from the crystal at rev-vdW-DF2's lattice (a = 4.244, c = 7.987 Å), and is 10.3 Å thick, with its lowest 67% of atoms held and Mo and N outermost. In rev-vdW-DF2 it had the lowest surface energy of 12 endings with the film's own formula, of 8 low-index faces that aren't polar, each in its smallest cell. In rev-vdW-DF2's tests of this slab with Cl, CO and an adatom, a finer k-mesh than the energies' moved an energy of adsorption by up to 0.03 eV (1.3%), a wider cell (where the site was the same) by 0.01 eV (0.4%), and more held layers by 0.01 eV (0.6%), where the percentages are of those energies' mean size. In rev-vdW-DF2 3.5% of the bulk crystal's phonon modes are imaginary, down to 125i cm⁻¹, so it may distort, though this slab didn't. By that functional's static energies this ending would take up more N wherever the film is stable, so a lone fragment here binds to a face that would probably be partly covered. Vibrations are taken on a rigid slab, so by the reduced mass the stretch of a bond to one of its N, other than H's, can be a quarter or more too low. The film is taken to be this form of the crystal, though it may grow in another, or be amorphous.", "method": "Plane-wave PAW DFT in our DFT code. rev-vdW-DF2 made the structures and vibrations, from starts that learned potentials proposed, and r²SCAN+rVV10, optB88-vdW and RPBE are single points on those structures. optB88-vdW is close kin to rev-vdW-DF2, so their agreement shows little, and RPBE has no dispersion, so it binds large fragments too weakly. A star marks what is adsorbed. Each fragment is alone in its cell on a clean face, where a film that grows is crowded and rough. Energies are electronic, with no zero-point energy unless they say so. The slab is Mo72N36, with its lowest 72 atoms held, in a cell of 1.08 nm² by 27.5 Å, with a dipole correction. Its k-mesh is 2×2 shifted for structures and 3×3 shifted for energies, which are extrapolated from a Gaussian smearing of 0.2 eV. Each energy had a search for lower electronic states. rev-vdW-DF2's also tested for a magnet, and the other methods have spin only where it found one. Wavenumbers are with the slab held still, so by the reduced mass the stretch of a bond to one of its atoms is too low, by up to about half where that atom is much the lighter. Reactants and products are each at their lowest found, and apart, from runs that aren't among those timed here. Atoms count as bonded within 1.22 times the sum of their covalent radii plus 0.1 Å, and hollows of different stacking aren't told apart.", "search": "The learned potential PET-MAD began 18 scans and 40 guesses with the bonds half made, and refined the lowest, which it also tried at 24 other places. Another learned potential climbed from 32 copies of the lowest tops. DFT tried 3 of the lowest paths, and a lower one may exist. Moves between sites and conformers are taken to be faster than the step. One calculator jumped between all these structures, which is the likely cause of any warning on its trajectory's energy.", "known_errors": ["Against 15 barriers of small molecules on Ru, Rh, Ir and NiAl, derived from measurements (three are those of functionals that match molecular beams, one of them RPBE), the mean absolute error was 0.41 eV (46% of the mean size) in rev-vdW-DF2, 0.50 (55%) in r²SCAN+rVV10, 0.35 (39%) in optB88-vdW and 0.16 (18%) in RPBE. On average rev-vdW-DF2 put the 7 from the gas 0.56 eV (77%) too low, the 5 splittings on the surface 0.29 eV (31%) too low and the 3 recombinations 0.28 eV (22%) too high. In rev-vdW-DF2, 29 differences between them of over 0.2 eV (0.87 on average) were 58% off, and 86% had the right sign. So rev-vdW-DF2 missed our pass mark (0.2 eV and 25%, with differences under 50% off and 85% right in sign). RPBE met it. Trends between faces are barely tested. No measured case had a halogen, a precursor or a large ligand, or was on Mo or a silicide.", "In all 26 whole reactions that were checked against tabulated enthalpies (of metal halides, carbonyls and RuO₄), all four methods put the way from the gaseous precursor to the film too far uphill, by a mean 1.6 to 1.9 eV a molecule (47% to 57% of the mean size). Their spread doesn't show this error, and how it's shared among the steps is unknown.", "A random 162 steps were searched again on PET-MAD alone, about three times as hard and from another seed. In rev-vdW-DF2 its top was over 0.1 eV lower (about 14% of a typical barrier) in 24, and that much higher in 11. Only 10 of the lower ones were converged saddles that lead to the products, and those were at most 0.5 eV lower.", "As a test of the program alone, VASP made r²SCAN+rVV10 single points on the same structures for 1099 steps of smaller fragments without spin. Its barriers differed from our DFT code's by a mean 0.004 eV (0.6% of their mean size), and by at most 0.03."], "outcome": "The top is a saddle that was converged on DFT's forces, with a negative curvature along its mode. DFT relaxations from its two sides gave the structures before and after it. Those could stop at 0.05 eV/Å, so either may be a shelf and no true minimum.", "top_above_the_reactants_eV": {"r²SCAN+rVV10": 1.75, "optB88-vdW": 1.64, "RPBE": 1.61}, "reaction_energy_eV": {"rev-vdW-DF2": 0.3, "r²SCAN+rVV10": 0.32, "optB88-vdW": 0.33, "RPBE": 0.33, "range": "0.03 eV, 9% of their mean size (0.03 eV without RPBE)", "signs": "agree"}, "rates": {"about": "By transition-state theory, at kT/h over the highest in free energy of the top and the two sides, with no tunnelling, diffusion or count of equivalent paths. Where two fragments meet, a constant is per site, and is to be multiplied by both coverages. The adsorbate's atoms vibrate harmonically on a rigid slab, with imaginary modes and those under 50 cm⁻¹ raised to that, which understates the entropy of what is loosely bound.", "°C": [200, 300, 400], "forward": {"rev-vdW-DF2_zero_point_change_to_the_top_eV": -0.18, "rev-vdW-DF2_prefactor_over_the_top_at_300_°C_per_s": "1.2e+13", "log10_rate_constant_per_s": {"rev-vdW-DF2": [-2.3, 0.4, 2.4], "r²SCAN+rVV10": [-3.7, -0.7, 1.4], "optB88-vdW": [-2.6, 0.2, 2.2], "RPBE": [-2.2, 0.5, 2.4], "range": [1.5, 1.2, 1.0], "range_without_RPBE": [1.4, 1.1, 1.0]}}, "backward": {"rev-vdW-DF2_zero_point_change_to_the_top_eV": -0.02, "rev-vdW-DF2_prefactor_over_the_top_at_300_°C_per_s": "8.5e+12", "log10_rate_constant_per_s": {"rev-vdW-DF2": [-1.0, 1.5, 3.2], "r²SCAN+rVV10": [-2.2, 0.5, 2.4], "optB88-vdW": [-0.9, 1.5, 3.3], "RPBE": [-0.6, 1.8, 3.5], "range": [1.6, 1.3, 1.1], "range_without_RPBE": [1.3, 1.0, 0.9]}}}, "in_rev-vdW-DF2": {"apart": {"MoO2(NH)Br*": "Mo to 4 Mo; Br to 1 Mo; N to 1 Mo; O to 1 Mo (×2)", "MoO2NBr*": "Mo to 4 Mo; Br to 1 Mo; N to 1 Mo; O to 1 Mo (×2)", "H*": "H to 4 Mo"}, "along_the_path": {"before": {"eV_against_the_top_on_the_structures_mesh": -1.57, "parting_N3–H4_Å": 1.02, "bonded": "Mo to 4 Mo; Br to 1 Mo; N to 1 Mo; O to 1 Mo (×2)"}, "top": {"eV_against_the_top_on_the_structures_mesh": 0.0, "parting_N3–H4_Å": 1.5, "bonded": "Mo to 4 Mo; Br to 1 Mo; N to 1 Mo; H to 1 Mo; O to 1 Mo (×2)"}, "after": {"eV_against_the_top_on_the_structures_mesh": -1.12, "parting_N3–H4_Å": 3.02, "bonded": "Mo to 4 Mo; Br to 1 Mo; N to 1 Mo; H to 5 Mo; O to 1 Mo (×2)"}}, "at_the_top": {"bonds_to_the_slab_Å": {"Mo1–Mo(s)": [2.7, 2.71, 2.83, 2.91], "Br2–Mo(s)": [2.6], "N3–Mo(s)": [1.97], "H4–Mo(s)": [1.89], "O5–Mo(s)": [1.85], "O6–Mo(s)": [1.94]}, "own_bonds_Å": {"Mo1–Br2": 2.71, "Mo1–N3": 1.88, "Mo1–O5": 2.08, "Mo1–O6": 1.88}, "bader_charge_e": -1.94, "bader_charges_e": {"Mo1": 1.48, "Br2": -0.49, "N3": -0.99, "H4": -0.03, "O5": -0.95, "O6": -0.95}, "work_function_eV": {"clean": 4.15, "with_it": 4.88}, "d_band_centre_of_the_bonded_atoms_when_clean_eV": -0.3, "largest_move_of_a_slab_atom_Å": 0.29, "wavenumbers_cm-1": "1390i 71 84 120 142 171 213 243 259 300 345 385 490 620 626 648 666 1274"}}, "doubts": ["Some of these results are doubtful; see the notes after them."], "notes_on_the_results": {"doubts": ["MoO2(NH)Br* had the program's warning on its electronic state: density in vacuum."]}, "run_times": ["a search for a fragment's poses with the learned potential PET-MAD (114 atoms): 2,132 s on 16 vCPUs (Intel Xeon).", "a search for a step's saddles with the learned potential PET-MAD (114 atoms): 1,651 s on 16 vCPUs (Intel Xeon).", "rev-vdW-DF2 search for a saddle and its ends in our DFT code, with the learned potential PET-MAD choosing the steps (114 atoms): 1,430 s on 16 vCPUs (Intel Xeon).", "rev-vdW-DF2 relaxation of a slab in our DFT code (108 atoms): 56 s on 16 vCPUs (AMD EPYC).", "rev-vdW-DF2 single point on a slab in our DFT code, with a search for lower electronic states, 3 runs (108 to 114 atoms): 31 to 1,487 s each on 16 vCPUs (AMD EPYC, Intel Xeon).", "r²SCAN+rVV10 single point on a slab in our DFT code, with a search for lower electronic states, 2 runs (108 to 114 atoms): 227 to 906 s each on 16 vCPUs (AMD EPYC, Intel Xeon).", "optB88-vdW single point on a slab in our DFT code, with a search for lower electronic states, 2 runs (108 to 114 atoms): 82 to 95 s each on 16 vCPUs (AMD EPYC, Intel Xeon).", "RPBE single point on a slab in our DFT code, with a search for lower electronic states, 2 runs (108 to 114 atoms): 69 to 122 s each on 16 vCPUs (AMD EPYC, Intel Xeon).", "searches for saddles and their ends with a learned potential, and not DFT (114 atoms): 27 s on one shared H100.", "rev-vdW-DF2 force constants of an adsorbate by finite differences in our DFT code (114 atoms): 715 s on 16 vCPUs (AMD EPYC)."]}